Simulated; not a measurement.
{"title": "Diffusion of Rh through OsAl, by Al vacancies", "series": ["Guests in OsAl, on the Al site", "Rh in intermetallic compounds, on a host atom's site"], "method": "Plane-wave PAW DFT in our DFT code, in a neutral periodic cell of the ideal crystal, of fixed size, at 0 K, with no zero-point energy or spin–orbit coupling. The learned potentials PET-MAD-S 1.6 and PET-OMat-S 1.0 proposed starting structures, and give none of the values. r²SCAN relaxed them with quicker settings: a 2×2×2 k-mesh, a smearing of 0.2 eV, coarser grids, larger cores for a host's late metals, and plane waves that fade out around 390 eV. r²SCAN's energies are single points at those structures, on a 5×5×5 mesh (interpolated from a coarser one) with that cutoff at 570 eV and a search for lower electronic and magnetic states, and are extrapolated from a smearing of 0.1 eV to none. PBEsol, RPBE and optB86b-vdW gave single points on the coarse mesh, with spin only where r²SCAN has moments and with those structures stretched to each one's own lattice, and take r²SCAN's correction for the mesh.", "search": "As the barrier was high, each potential led a search of its own. In the one that is kept, the potential found 14 forms and tried 74 paths between them. Over both, r²SCAN made 40 relaxations, screened the saddles that could matter by single points, and made 17 climbing-image elastic bands, from bent starts. No saddle's vibrations were calculated. The search allows one vacancy, within 5.4 Å of the guest, and at most one host atom on a wrong site, so it leaves out clusters of vacancies. This is diffusion through the perfect lattice, while in a real film grain boundaries are often much faster.", "definitions": "The migration barrier is the highest saddle of the lowest path found on which the guest can travel without end, over the defect's lowest form. The pair has to travel as a whole, so the vacancy must also get round the guest, or leave it and come back. A binding energy is positive where the two attract. The activation energies are the highest saddle over the lone guest on its site, with and without the cost of making the vacancy, and hold at low temperature while few guests are paired. But where a vacancy costs less than the binding energy, most guests on these sites are paired in equilibrium, so the one with equilibrium vacancies counts from the pair, and equals the migration barrier. Clusters aren't allowed for. A guest that prefers another sort of site has to pay that difference too. A removed host atom goes to a reservoir at either of two limits. Each is where the host meets that pure element (hexagonal close-packed Os; face-centred cubic Al) or, if that comes first, where the other element's vacancies cost nothing. Each method has its own limits, which are named as in r²SCAN. These are outer bounds, which ignore antisites, the host's other compounds and any that the guest would form. A relaxation volume is by how much the defect would swell a free crystal, and directions are on the conventional cell's three axes.", "known_errors": "Against measurements, the main method's activation energies with equilibrium vacancies, taken at a pure element's chemical potential or midway between the two and not at these records' narrower limits, were 51% off on average (2.25 eV, and at worst 101% too high, for Mo in MoSi₂) for 10 cases in TiC, ZrC, NbC, NiAl, MoSi₂, TiSi₂, CoSi₂ and TiN, and 9 were too high. That misses our mark for the values. The other functionals erred alike. The cell's size and the search's limits explain a part. The rest, which wasn't tested, is probably that real samples are off stoichiometry, and diffuse by clusters of defects or along boundaries. So diffusion in a real film may be many decades faster. The barrier wasn't checked apart from the other terms. In tests, a final mesh 1.6 times as dense moved 9 barriers by 0.01 eV on average (0.4% of their size, and 0.03 eV at most), and 21 vacancies' formation energies by 0.03 eV on average (1.4% of their size, and 0.13 eV at most). Cells of twice the size moved 14 barriers by 0.09 eV on average (3.0% of their size, and 0.39 eV at most), and 12 vacancies' formation energies by 0.07 eV on average (2.3% of their size, and 0.29 eV at most). VASP in our DFT code's place moved 7 barriers by 0.01 eV on average (0.3% of their size, and 0.02 eV at most), and 4 vacancies' formation energies by 0.01 eV on average (0.3% of their size, and 0.02 eV at most). The search can miss a lower path or form. Of 53 routes that a test searched again, twice as hard and with other potentials, 4 ended with a saddle or a resting form over 0.1 eV lower, and 2 with one that much higher, by up to 23% of the barrier. Binding energies are less sure in proportion. The denser mesh moved 7 of them by 0.03 eV on average (9% of their size, and 0.06 eV at most), and the larger cells moved 10 by 0.04 eV (10%, and 0.14 eV at most).", "doubts": ["Some of these results are doubtful; see the notes after them."], "host": {"name": "OsAl", "structure": "CsCl type", "space_group": "Pm-3m (221)", "r²SCAN lattice constants, Å": [2.998, 2.998, 2.998], "r²SCAN bulk modulus, GPa": 253, "supercell": "108 sites, at least 12.72 Å from their images", "formation energy, eV per atom": {"r²SCAN": -0.44, "PBEsol": -0.35, "RPBE": -0.36, "optB86b-vdW": -0.37}, "r²SCAN mean Bader charges, e": {"Os": -2.29, "Al": 2.29}, "r²SCAN chemical potentials, in eV from the pure elements'": {"Os-rich": {"Os": 0.0, "Al": -0.89}, "Al-rich": {"Os": -0.89, "Al": 0.0}}}, "values": {"migration barrier, eV": {"r²SCAN": 4.67, "PBEsol": 4.55, "RPBE": 4.21, "optB86b-vdW": 4.27}, "vacancy's formation energy, eV": {"against pure Al": {"r²SCAN": 3.09, "PBEsol": 3.01, "RPBE": 2.78, "optB86b-vdW": 2.98}, "Os-rich": {"r²SCAN": 2.2, "PBEsol": 2.31, "RPBE": 2.06, "optB86b-vdW": 2.25}, "Al-rich": {"r²SCAN": 3.09, "PBEsol": 3.01, "RPBE": 2.78, "optB86b-vdW": 2.98}}, "activation energy with equilibrium vacancies, eV": {"Os-rich": {"r²SCAN": 5.98, "PBEsol": 5.94, "RPBE": 5.41, "optB86b-vdW": 5.62}, "Al-rich": {"r²SCAN": 6.87, "PBEsol": 6.65, "RPBE": 6.13, "optB86b-vdW": 6.36}}, "the lone vacancy": "It rebuilds itself, which gains 1.41 eV in r²SCAN with the quicker settings. Empty or shared site: Os. An atom of Os stands on a site of Al.", "binding energy of the lowest pair, eV": {"r²SCAN": 0.9, "PBEsol": 0.92, "RPBE": 0.85, "optB86b-vdW": 0.89}, "activation energy at a fixed concentration of vacancies, eV": {"r²SCAN": 3.78, "PBEsol": 3.63, "RPBE": 3.35, "optB86b-vdW": 3.37}, "the path's highest hop that moves the guest": {"in which": "the guest moves 2.32 Å", "its top over the lowest pair, eV": {"r²SCAN": 2.12, "PBEsol": 2.12, "RPBE": 1.9, "optB86b-vdW": 1.99}}, "directions": "That barrier is for travel in all three dimensions.", "agreement": "r²SCAN, PBEsol, RPBE and optB86b-vdW put the migration barrier from 4.21 to 4.67 eV, a spread of 10% of r²SCAN's value."}, "rates": {"about": "Each is log₁₀ of a rate in s⁻¹, as ν exp(−E/kT) with that functional's energy. ν is 3.8 THz, the frequency in a sine-shaped well of the limiting hop's r²SCAN height, length and mass. That leaves out the entropy and the number of equivalent hops, which can add two or more decades, and an error of 0.1 eV is 0.75 decades at 400 °C.", "one pair's passages over the highest saddle": {"100 °C": {"r²SCAN": -50.6, "PBEsol": -48.9, "RPBE": -44.3, "optB86b-vdW": -45.0}, "400 °C": {"r²SCAN": -22.4, "PBEsol": -21.5, "RPBE": -18.9, "optB86b-vdW": -19.4}, "800 °C": {"r²SCAN": -9.4, "PBEsol": -8.8, "RPBE": -7.2, "optB86b-vdW": -7.5}}}, "the lowest form, in r²SCAN": {"form": "The guest is on a site of Al, 0.29 Å from its centre. Empty or shared site: Os (2.3 Å from the guest). An atom of Os (2.6 Å from the guest) stands on a site of Al.", "guest's nearest atoms' distances, Å": {"Os": [2.57, 2.58, 2.59, 2.6, 2.64, 2.69, 2.7, 2.74], "Al": [2.82, 2.83, 3.18, 3.2, 3.22]}, "guest's Bader charge, e": -0.23, "guest's Bader volume, Å³": 15.0, "guest's moment, μB": 0.0, "relaxation volume, Å³": -1.0, "atoms around the guest (x y z from it, Å)": "Os 1.38 -1.33 1.72; Os -1.72 -1.33 -1.38; Os 1.35 1.75 -1.35; Os -0.01 -2.60 0.01; Os -1.63 -1.30 1.62; Os 1.34 1.66 1.64; Os -1.64 1.66 -1.34; Os -1.58 1.60 1.57; Al -0.13 0.18 -2.81; Al 2.82 0.19 0.13; Al -0.15 0.19 3.18; Al -3.19 0.20 0.14; Al -0.16 3.21 0.15"}, "the highest saddle, in r²SCAN": {"on a hop in which": "an atom of Os moves 2.73 Å", "that atom's nearest atoms' distances, Å": {"Os": [2.34, 2.37, 2.38], "Rh": [2.62]}, "guest's nearest atoms' distances, Å": {"Al": [2.56, 2.56, 2.62, 2.62, 2.63, 2.63], "Os": [2.62, 2.97, 2.97, 2.98, 2.98, 3.06, 3.07]}, "guest's Bader charge, e": -1.29, "guest's Bader volume, Å³": 19.2, "guest's moment, μB": 0.0, "relaxation volume, Å³": 5.0, "atoms around the guest (x y z from it, Å)": "Al -1.45 1.54 1.44; Al -1.45 -1.54 1.44; Os 1.86 0.00 -1.85; Al 1.47 1.53 1.54; Al 1.47 -1.54 1.54; Al -1.54 1.53 -1.48; Al -1.54 -1.53 -1.48; Os 0.11 2.96 -0.11; Os 0.11 -2.97 -0.11; Os 0.02 0.00 2.98; Os -2.98 0.00 -0.02; Os 3.06 0.00 0.20; Os -0.18 0.00 -3.06"}, "path": {"about": "Energies here are r²SCAN's with the quicker settings, over form A, which is the lowest with the final ones. These hops can be repeated without end, and each round advances the guest by 2.12 Å along [1 1 0] on average.", "forms": {"A": {"energy, eV": 0.0, "form": "The guest is on a site of Al, 0.29 Å from its centre. Empty or shared site: Os (2.3 Å from the guest). An atom of Os (2.6 Å from the guest) stands on a site of Al."}, "B": {"energy, eV": 2.06, "form": "The guest is on a site of Al, 0.15 Å from its centre. Empty site: Al (2.8 Å from the guest)."}, "C": {"energy, eV": 0.53, "form": "The guest is on a site of Os, 0.05 Å from its centre. Empty or shared site: Al (2.6 Å from the guest). An atom of Os (2.6 Å from the guest) stands on a site of Al."}, "D": {"energy, eV": 0.75, "form": "The guest is on a site of Os, 0.07 Å from its centre. Empty or shared site: Al (2.6 Å from the guest). An atom of Os (2.7 Å from the guest) stands on a site of Al."}}, "hops": [{"from": "A", "to": "B", "in which": "an atom of Os moves 2.25 Å", "top, eV": 2.93}, {"from": "B", "to": "A", "in which": "an atom of Os moves 2.25 Å", "top, eV": 2.93}, {"from": "A", "to": "C", "in which": "the guest moves 2.32 Å", "top, eV": 2.17}, {"from": "C", "to": "D", "in which": "an atom of Al moves 3.03 Å", "top, eV": 3.24}, {"from": "D", "to": "C", "in which": "an atom of Al moves 3.03 Å", "top, eV": 3.24}, {"from": "C", "to": "C", "in which": "an atom of Os moves 2.73 Å", "top, eV": 4.7}, {"from": "C", "to": "A", "in which": "the guest moves 2.32 Å", "top, eV": 2.17}]}, "notes_on_the_results": {"doubts": ["With the quicker settings r²SCAN also found a structure 0.36 eV under the lowest pair, in which two or more host atoms are on wrong sites. It isn't counted.", "A host atom's hop limits the path, and atoms can take wrong sites well under its top. Cycles with two host atoms on wrong sites weren't tried, so the barrier is an upper bound."]}, "run_times": ["r²SCAN relaxation of the perfect supercell, in our DFT code (108 atoms): 31 s on 16 vCPUs (AMD EPYC).", "r²SCAN single points at the full cutoff, on the fine mesh with a search for lower electronic states, and on the coarse mesh, in our DFT code, 7 runs (107 to 108 atoms): 35 to 57 s each on one H100.", "single points in PBEsol, RPBE, optB86b-vdW, in our DFT code, 4 runs (107 to 108 atoms): 11 to 24 s each on one H100.", "relaxations of a reference crystal or molecule in each functional, in our DFT code, 8 runs (1 to 2 atoms): 6 to 71 s each on 8 vCPUs (AMD EPYC, Intel Xeon).", "a search for forms and paths with the learned potential PET-MAD-S 1.6, which only proposes structures (107 atoms): 1,036 s on 8 vCPUs (AMD EPYC).", "a stretch of the search for the lowest path, which is many r²SCAN relaxations and elastic bands, in our DFT code, 2 runs (107 atoms): 361 to 447 s each on one H100.", "a search for forms and paths with the learned potential PET-OMat-S 1.0, which only proposes structures (107 atoms): 513 s on 8 vCPUs (Intel Xeon).", "a search for single sites' forms with the learned potential PET-MAD-S 1.6, which only proposes structures, 2 runs (107 to 108 atoms): 121 to 162 s each on 4 vCPUs (AMD EPYC, Intel Xeon).", "r²SCAN relaxations of one site, in our DFT code, 2 runs (107 to 108 atoms): 82 to 162 s each on 8 vCPUs (AMD EPYC, AMD EPYC 9755)."]}